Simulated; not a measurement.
{"conductor": "Cu (fcc)", "space_group": "Fm-3m (225)", "shape": "a free-standing (111) film", "atoms_in_the_bare_cut's_repeat": "Cu3", "cover_on_the_upper_face": "O", "nominal_thickness_nm_at_r²SCAN's_lattice": 0.62, "series": ["The (111) films of Cu (fcc), with O on the upper face", "Covers on the 0.62 nm (111) film of Cu (fcc)"], "about": "The ballistic conductance counts the channels that are open along the current, with the atoms at rest. It's the most that this perfect periodic structure could pass, with ideal contacts, and isn't a resistivity: a real line conducts far less once it's longer than a mean free path, and roughness can scatter its surface's states most.", "method": "Plane-wave PAW DFT in VASP, in r²SCAN, PBEsol and RPBE, at 450 eV, with the datasets O and Cu, about 13 Å of vacuum and no dipole correction. The structure is r²SCAN's, and in PBEsol and RPBE it's scaled evenly to that method's own bulk volume, without being relaxed again. The self-consistent run, which gives the work function, has a Gaussian smearing of 0.06 eV, and k-points that span 96 Å or more. In its fixed potential we took the bands and their slopes at 1422 k-points in r²SCAN, on a mesh that is 3 times as fine near the Fermi level. Our own script then continued each level linearly across its cell of that mesh, found the chemical potential at 300 K, and averaged the number of open channels over the electrons' energies. The bulk's values are calculated likewise, along the same direction. The nominal thickness is that of a layer that holds the conductor's atoms at the bulk's mean volume for an atom. The adsorption energy is over the bare film and half of a molecule of O2, at 0 K and with no zero-point energy, so a negative one binds. 1 fΩ m² is 10⁻¹⁵ Ω m², and one quantum is 77.5 µS.", "structure_found_by": "It's a flat cut through the crystal. It keeps r²SCAN's bulk lattice along its plane, in the shortest repeat. PBEsol relaxed all its atoms, both as cut and from a shaken start with no symmetry. The shaken one ended no lower, to within 4 meV, so r²SCAN then relaxed the other. Longer repeats and other packings weren't searched, so it needn't be the lowest form, and a real film might reconstruct or break up. One O atom in each 2 of those repeats was then set on the upper face at 6 places in turn, and the whole film was shaken and relaxed in PBEsol. Those ended up to 0.09 eV apart, and r²SCAN relaxed the lowest, in any symmetry that it nearly had and that cost it no energy. It did the same for the next that was over 0.02 eV higher, and this is the lower of the two. Other coverages, other orders and starts beneath the face weren't tried. The cover has one atom in every 2 repeats of the bare film, or 9.0 per nm². It's perfectly ordered, so it changes the bands but scatters nothing. Its atoms lie 2.5 Å apart, in rows that are 4.4 Å apart and run at 60° to [10-1] and 30° to [1-21]. r²SCAN's relaxation has 0.1 eV of smearing, and k-points that span 40 Å or more. With those it also tried a start with parallel moments and one with mixed signs. The cell is 0.030 eV lower with moments, so it was relaxed again with them, and the other methods start from those. Each method's final run also started from larger moments, whose state is taken, with no further relaxation, if it's over 3 meV lower. Another magnetic order may be lower still.", "tests": "Our sums gave free electrons' exact conductance within 1% in one, two and three dimensions, but they can miscount at a node or a small gap, usually upwards, unless the mesh there is very fine. Several metals' bulk conductances are within about 1% of those that a second code, our DFT code, gave by another method, and CoSi's and CuAl2's within 3%. A finer mesh moved most tested bulks' by at most about 1%. In seven films, of Cu, Ru, Mo, NiAl, MoP, CoSi and NbAs, a cutoff of 600 eV, 5 Å more vacuum, denser k-points or a finer mesh for the bands moved r²SCAN's conductance by at most 1.1%, its excess energy by 0.4% and its work function by 0.03 eV (0.7%). ", "lab_check": "The conductance hasn't been checked against measurements. The work functions missed our check, on 24 clean faces of ten elements, in films of 1.5 nm or more, against Derry, Kern and Worth's recommended values (as arXiv:1902.07811 quotes them). On average r²SCAN's were 0.28 eV (5.9%) off, PBEsol's 0.20 eV (4.2%) and RPBE's 0.41 eV (8.7%), mostly too low, where our mark was 5%. Their changes between faces were 38 to 43% off, against a mark of 35%, though about 89% had the right sign.", "doubts": ["Some of these results are doubtful; see the notes after them."], "results": {"r²SCAN": {"ballistic_conductance_along": {"[10-1]": {"in_quanta_of_2e2_over_h_per_nm_of_width": 5.22, "per_area_of_the_cross_section_per_fOhm_m2": 0.653, "the_bulk's_per_fOhm_m2": 1.17, "over_the_bulk's": 0.556, "over_the_bare_film's": 0.499, "quanta_with_the_chemical_potential_shifted_by_eV": {"-0.2": 5.19, "-0.1": 5.31, "+0.1": 4.66, "+0.2": 4.89}, "percent_in_the_up_spin": 53, "conductivity_over_the_bulk's_if_all_states_had_one_lifetime": 0.319}, "[1-21]": {"in_quanta_of_2e2_over_h_per_nm_of_width": 6.22, "per_area_of_the_cross_section_per_fOhm_m2": 0.778, "the_bulk's_per_fOhm_m2": 1.13, "over_the_bulk's": 0.689, "over_the_bare_film's": 0.648, "quanta_with_the_chemical_potential_shifted_by_eV": {"-0.2": 6.05, "-0.1": 6.27, "+0.1": 5.39, "+0.2": 5.86}, "percent_in_the_up_spin": 56, "conductivity_over_the_bulk's_if_all_states_had_one_lifetime": 0.386}}, "density_of_states_at_the_chemical_potential_per_eV_and_atom_of_the_conductor": 0.384, "the_bulk's_density_of_states": 0.282, "mean_of_the_two_faces'_work_functions_eV": 5.81, "adsorption_energy_eV_per_atom": -1.12, "moments_in_the_atoms'_spheres_muB": {"least": 0.0, "most": 0.36, "sum": 0.7}}, "PBEsol": {"lengths_scaled_by": 0.9966, "ballistic_conductance_along": {"[10-1]": {"in_quanta_of_2e2_over_h_per_nm_of_width": 6.15, "per_area_of_the_cross_section_per_fOhm_m2": 0.772, "the_bulk's_per_fOhm_m2": 1.18, "over_the_bulk's": 0.652, "over_the_bare_film's": 0.583, "quanta_with_the_chemical_potential_shifted_by_eV": {"-0.2": 4.46, "-0.1": 6.12, "+0.1": 4.5, "+0.2": 5.4}, "conductivity_over_the_bulk's_if_all_states_had_one_lifetime": 0.293}, "[1-21]": {"in_quanta_of_2e2_over_h_per_nm_of_width": 7.51, "per_area_of_the_cross_section_per_fOhm_m2": 0.942, "the_bulk's_per_fOhm_m2": 1.14, "over_the_bulk's": 0.828, "over_the_bare_film's": 0.776, "quanta_with_the_chemical_potential_shifted_by_eV": {"-0.2": 5.2, "-0.1": 7.07, "+0.1": 5.43, "+0.2": 6.51}, "conductivity_over_the_bulk's_if_all_states_had_one_lifetime": 0.371}}, "density_of_states_at_the_chemical_potential_per_eV_and_atom_of_the_conductor": 0.754, "the_bulk's_density_of_states": 0.295, "mean_of_the_two_faces'_work_functions_eV": 5.83, "adsorption_energy_eV_per_atom": -1.09, "moments_in_the_atoms'_spheres_muB": "none"}, "RPBE": {"lengths_scaled_by": 1.0272, "ballistic_conductance_along": {"[10-1]": {"in_quanta_of_2e2_over_h_per_nm_of_width": 5.37, "per_area_of_the_cross_section_per_fOhm_m2": 0.654, "the_bulk's_per_fOhm_m2": 1.12, "over_the_bulk's": 0.585, "over_the_bare_film's": 0.537, "quanta_with_the_chemical_potential_shifted_by_eV": {"-0.2": 5.11, "-0.1": 5.43, "+0.1": 5.41, "+0.2": 5.07}, "percent_in_the_up_spin": 51, "conductivity_over_the_bulk's_if_all_states_had_one_lifetime": 0.281}, "[1-21]": {"in_quanta_of_2e2_over_h_per_nm_of_width": 6.63, "per_area_of_the_cross_section_per_fOhm_m2": 0.807, "the_bulk's_per_fOhm_m2": 1.07, "over_the_bulk's": 0.753, "over_the_bare_film's": 0.718, "quanta_with_the_chemical_potential_shifted_by_eV": {"-0.2": 5.76, "-0.1": 6.58, "+0.1": 6.3, "+0.2": 6.2}, "percent_in_the_up_spin": 51, "conductivity_over_the_bulk's_if_all_states_had_one_lifetime": 0.364}}, "density_of_states_at_the_chemical_potential_per_eV_and_atom_of_the_conductor": 0.67, "the_bulk's_density_of_states": 0.309, "mean_of_the_two_faces'_work_functions_eV": 5.6, "adsorption_energy_eV_per_atom": -0.7, "moments_in_the_atoms'_spheres_muB": {"least": 0.0, "most": 0.17, "sum": 0.31}}}, "agreement_on_the_conductance_per_area": {"[10-1]": {"range_across_methods_as_percent_of_their_mean": 17, "it_is": "below the bulk's in every method"}, "[1-21]": {"range_across_methods_as_percent_of_their_mean": 20, "it_is": "below the bulk's in every method"}}, "inside_the_film": {"about": "In r²SCAN. The shares of the conductance along [10-1] weigh each state by its projections on the atoms' spheres, which favour d orbitals.", "layers": 3, "spacings_of_the_top_layers_in_the_bulk_and_here_A": [[2.064, 2.092], [2.064, 2.04]], "the_cover": {"atoms_per_nm2": 9.0, "height_over_the_conductor's_highest_atom_A": 1.02, "bonds_within_1.25_times_its_shortest_A": {"Cu": [1.85, 1.86, 1.86]}, "percent_of_the_conductance": 8.2}, "percent_of_the_conductance_by_layer_from_the_top": [["Cu2", 24.7], ["Cu2", 32.1], ["Cu2", 35.0]]}, "structure_in_r²SCAN": {"repeat_A": [[3.7926, 2.1896, 0.0], [-1.2642, 2.1896, 0.0]], "currents'_directions": {"[10-1]": [1.0, 0.0, 0.0], "[1-21]": [0.0, -1.0, 0.0]}, "atoms_A": [["Cu", 2.577, 1.405, 7.52], ["Cu", 1.34, 0.69, 9.587], ["Cu", 0.092, -0.03, 11.567], ["Cu", 3.855, 3.602, 7.518], ["Cu", 2.6, 2.877, 9.53], ["Cu", 1.24, 2.092, 11.734], ["O", 2.66, 1.453, 12.757]], "their_moments_muB": [0.01, 0.01, 0.06, 0.01, 0.01, 0.25, 0.36]}, "notes_on_the_results": {"doubts": ["It has moments in r²SCAN, unlike the bulk in these runs. r²SCAN tends to overestimate a metal's moments, so they may be too large or spurious.", "The methods differ by over half on the largest moment, which is part of their spread."]}, "run_times": ["r²SCAN relaxation of a bulk crystal, in VASP (1 atoms): 18 s on 16 vCPUs (AMD EPYC).", "r²SCAN bands of a bulk crystal, in VASP (1 atoms): 175 s on 16 vCPUs (AMD EPYC).", "PBEsol relaxation of a bulk crystal, in VASP, 2 runs (1 atoms): 5 to 10 s each on 16 vCPUs (AMD EPYC).", "PBEsol bands of a bulk crystal, in VASP (1 atoms): 83 s on 16 vCPUs (AMD EPYC).", "RPBE relaxation of a bulk crystal, in VASP, 2 runs (1 atoms): 6 to 14 s each on 16 vCPUs (AMD EPYC).", "RPBE bands of a bulk crystal, in VASP (1 atoms): 78 s on 16 vCPUs (AMD EPYC).", "PBEsol relaxation of a film, in VASP, 10 runs (3 to 7 atoms): 18 to 533 s each on 16 vCPUs (AMD EPYC, Intel Xeon).", "r²SCAN relaxation of a film, in VASP, 5 runs (3 to 7 atoms): 55 to 656 s each on 16 vCPUs (AMD EPYC, Intel Xeon).", "r²SCAN single point of a film, in VASP, 8 runs (3 to 7 atoms): 50 to 1,032 s each on 16 vCPUs (AMD EPYC, Intel Xeon).", "r²SCAN bands of a film, in VASP, 2 runs (3 to 7 atoms): 885 to 5,860 s each on 16 vCPUs (AMD EPYC, Intel Xeon).", "r²SCAN single point of a bulk crystal, in VASP (1 atoms): 161 s on 16 vCPUs (AMD EPYC).", "PBEsol bands of a film, in VASP, 2 runs (3 to 7 atoms): 287 to 2,105 s each on 16 vCPUs (AMD EPYC).", "PBEsol single point of a bulk crystal, in VASP (1 atoms): 61 s on 16 vCPUs (AMD EPYC).", "RPBE bands of a film, in VASP, 2 runs (3 to 7 atoms): 272 to 2,890 s each on 16 vCPUs (AMD EPYC, Intel Xeon).", "RPBE single point of a bulk crystal, in VASP (1 atoms): 91 s on 16 vCPUs (AMD EPYC).", "PBEsol relaxation of a film, in VASP, which ended unfinished (7 atoms): 826 s on 16 vCPUs (AMD EPYC).", "r²SCAN relaxation of a film, in VASP, which ended unfinished (7 atoms): 714 s on 16 vCPUs (AMD EPYC).", "r²SCAN relaxation of a molecule, in VASP, 2 runs (2 atoms): 24 to 63 s each on 16 vCPUs (AMD EPYC).", "r²SCAN single point of a molecule, in VASP (2 atoms): 34 s on 16 vCPUs (AMD EPYC).", "PBEsol single point of a film, in VASP, 2 runs (3 to 7 atoms): 69 to 567 s each on 16 vCPUs (AMD EPYC).", "PBEsol relaxation of a molecule, in VASP, 2 runs (2 atoms): 14 to 30 s each on 16 vCPUs (AMD EPYC).", "PBEsol single point of a molecule, in VASP (2 atoms): 14 s on 16 vCPUs (AMD EPYC).", "RPBE single point of a film, in VASP, 2 runs (3 to 7 atoms): 85 to 505 s each on 16 vCPUs (AMD EPYC).", "RPBE relaxation of a molecule, in VASP, 2 runs (2 atoms): 17 to 28 s each on 16 vCPUs (AMD EPYC).", "RPBE single point of a molecule, in VASP (2 atoms): 13 s on 16 vCPUs (AMD EPYC)."]}